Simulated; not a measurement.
{"formula": "Na3NdHo2Se6", "space_group": "C2/m", "property": "band gap", "method": {"name": "HSE06, without phonons or spin–orbit coupling", "program": "our DFT code", "known_error": "In our tests on six semiconductors with 4f electrons in the core, HSE06's gap was narrower than the measured one, mostly an edge of absorption, by 0.35 eV on average and by up to 0.6."}, "notes": ["Real 4f levels can lie within the gap, and absorb light below it.", "Coordinates of k are in the reciprocal axes of the conventional cell.", "The remaining notes are on the crystal's structure and ground state.", "Nd and Ho are calculated as trivalent, with their 4f electrons held in the core, so those moments and levels are left out. Their PAW files are pslibrary's, regenerated with an added f projector that was set by agreement with VASP."], "structure": {"cell": {"a": 7.167, "b": 12.416, "c": 7.275, "beta": 109.2}, "sites": [["Na", "2a", 0, 0, 0], ["Na", "4g", 0, 0.3351, 0], ["Nd", "2d", 0, 0.5, 0.5], ["Ho", "4h", 0, 0.1669, 0.5], ["Se", "4i", 0.2354, 0, 0.7348], ["Se", "8j", 0.2497, 0.3286, 0.7343]], "relaxed_in": "r²SCAN+rVV10", "starting_structure": "a calculated one from the Alexandria database"}, "values": {"band_gap_eV": 2.59, "gap_type": "indirect", "valence_top_at": "Γ", "conduction_bottom_at": "zone-boundary point k = (0.5, 0.5, −0.5)", "least_direct_gap_eV": 3.07, "least_direct_gap_at": "zone-boundary point k = (0.5, 0.5, −0.5)"}, "ground_state": {"method": "r²SCAN+rVV10", "program": "our DFT code", "energy_above_hull_meV_per_atom": 4, "band_gap_eV": 2.14, "magnetic_order_without_4f_moments": "none"}, "run_times": {"this_property": ["Our DFT code, HSE06 single point with band energies (12 atoms, 36 k-points, bands at 3 k-points): 2.8 min on 16 vCPUs (Intel Xeon)."]}}